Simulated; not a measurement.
{"formula": "In5S5Br", "space_group": "Pmn2_1", "property": "spin–orbit splittings at the band edges", "method": {"name": "r²SCAN with spin–orbit coupling", "program": "dft", "known_error": "In our tests on 11 semiconductors with no atom heavier than tellurium, r²SCAN's split-off energies were typically 5% under the measured ones (in Carrier and Wei, arXiv:cond-mat/0403409), while its gaps are usually too narrow, and its spin splittings have had only one test against measurement (Sakano et al., arXiv:1205.3005)."}, "notes": ["The bands, and so the gap, were made self-consistent with spin–orbit coupling, with no atom moved.", "Coordinates of k are in the reciprocal axes of the conventional cell.", "The remaining notes are on the crystal's structure and ground state.", "The gap in r²SCAN is typically 20 to 30% too narrow, by our tests."], "values": {"r²SCAN_gap_without_the_coupling_eV": 1.37, "r²SCAN_gap_with_the_coupling_eV": 1.36, "valence_top_at": "near k = (0, 0.21, 0)", "conduction_bottom_at": "near k = (0, 0.23, 0.4)", "valence_spin_splitting_meV": 12, "conduction_spin_splitting_meV": 14}, "structure": {"cell": {"a": 3.954, "b": 9.14, "c": 15.134}, "sites": [["In", "2a", 0, 0.0232, 0], ["In", "2a", 0, 0.3165, 0.0474], ["In", "2a", 0, 0.3822, 0.646], ["In", "2a", 0, 0.6324, 0.8492], ["In", "2a", 0, 0.8969, 0.271], ["S", "2a", 0, 0.0638, 0.4078], ["S", "2a", 0, 0.27, 0.807], ["S", "2a", 0, 0.4434, 0.1973], ["S", "2a", 0, 0.5267, 0.4968], ["S", "2a", 0, 0.8037, 0.1067], ["Br", "2a", 0, 0.8998, 0.7054]], "relaxed_in": "r²SCAN", "starting_structure": "a measured one from the Crystallography Open Database"}, "ground_state": {"method": "r²SCAN", "program": "dft", "energy_above_hull_meV_per_atom": 6, "magnetic_order": "none"}, "notes_on_the_results": {"notes": ["Without the coupling, neither edge is a threefold level that lies clear of the other bands, so no split-off energy is given.", "Spins at the valence edge: the band's two branches lie 12 meV apart. The edge lies 0.143 Å⁻¹ from Γ, where time reversal makes them meet, and 34 meV higher than the band there. That is more than the splitting, so the edge has been moved by something else, and no linear coefficient describes it.", "Spins at the conduction edge: the band's two branches lie 14 meV apart. The edge lies 0.163 Å⁻¹ from the zone-boundary point k = (0, 0, 0.5), where time reversal makes them meet, and 36 meV lower than the band there. That is more than the splitting, so the edge has been moved by something else, and no linear coefficient describes it."]}, "run_times": {"this_property": ["r²SCAN+SOC single point with band energies (22 atoms, 20 k-points, with a search for the band edges over many further k-points): 2.4 min on 16 vCPUs (AMD EPYC)."]}}